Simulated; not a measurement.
{"formula": "Mn5Cr3O16", "space_group": "Cm", "property": "magnetic ordering temperature, exchange couplings and magnons", "method": {"name": "r²SCAN+U (U = 1.7 eV on Mn and 1 eV on Cr) fit to collinear orders' energies, with a classical Monte Carlo", "program": "The DFT code and UppASD 6.0.2", "known_error": "On oxides and fluorides with a U it was mostly too low, and came within a quarter of the measured ordering temperature for 7 of 9 in our first test but only 1 of 11 in a second, where it gave 0.1 to 2 times the measured one, and it was far too high for a ferromagnetic iodide."}, "notes": ["The couplings are from the energies of collinear orders, with the relaxed crystal held. 26 runs were made, in cells of up to 48 atoms. The k-meshes have 40 to 75 points.", "The Curie–Weiss temperature is much rougher than an ordering temperature, and can have the wrong sign where couplings compete.", "A coupling's neighbours are the number of such pairs that an atom of its first site has, on average.", "With a U the couplings and magnons may still be too strong. Classical spins order too low, which can hide that in the temperature.", "An element's sites are numbered as they come in the structure.", "The remaining notes are on the crystal's structure and ground state.", "In our tests on oxides, the gap in r²SCAN with a U missed measured ones by 0.5 eV on average, and was about as often too wide as too narrow.", "r²SCAN+U can choose the wrong magnetic order, or give one to a crystal that really has none."], "caution": "Some of these results are doubtful; see the notes after them.", "values": {"curie_temperature_K": 136, "mean_field_temperature_K": 249, "curie_weiss_temperature_K": 179, "model_keeps_the_order": true, "magnon_bandwidth_meV": 108, "spin_wave_stiffness_meV_Å2": 43, "exchange_stiffness_pJ_per_m": 1.5, "mean_spins_with_what_they_induce_μB": {"Mn1": 3.0, "Mn2": 3.0, "Mn3": 3.0, "Mn4": 3.0, "Cr1": 2.0, "Cr2": 2.0}, "chief_couplings": [{"pair": "Cr2–Cr2", "distance_Å": 2.82, "neighbours": 1, "J_meV": 16.6}, {"pair": "Cr2–Cr2", "distance_Å": 2.87, "neighbours": 1, "J_meV": 11.6}, {"pair": "Mn1–Mn2", "distance_Å": 2.82, "neighbours": 1, "J_meV": 10.8}, {"pair": "Mn4–Mn4", "distance_Å": 2.83, "neighbours": 1, "J_meV": 14.3}, {"pair": "Mn4–Cr1", "distance_Å": 2.85, "neighbours": 1, "J_meV": 12.8}, {"pair": "Mn4–Cr1", "distance_Å": 2.86, "neighbours": 1, "J_meV": 5.6}, {"pair": "Mn3–Mn4", "distance_Å": 2.85, "neighbours": 2, "J_meV": 4.0}, {"pair": "Mn1–Cr2", "distance_Å": 2.86, "neighbours": 2, "J_meV": 11.8}, {"pair": "Mn1–Cr2", "distance_Å": 2.86, "neighbours": 2, "J_meV": 10.9}, {"pair": "Mn2–Cr2", "distance_Å": 2.95, "neighbours": 2, "J_meV": 7.5}, {"pair": "Mn3–Cr2", "distance_Å": 3.42, "neighbours": 2, "J_meV": 12.4}, {"pair": "Mn3–Cr2", "distance_Å": 3.48, "neighbours": 2, "J_meV": 9.4}, {"pair": "Mn2–Cr1", "distance_Å": 3.43, "neighbours": 2, "J_meV": 13.9}, {"pair": "Mn2–Mn4", "distance_Å": 3.52, "neighbours": 2, "J_meV": -6.0}]}, "structure": {"cell": {"a": 9.899, "b": 5.695, "c": 8.702, "beta": 90.4}, "sites": [["Mn", "2a", 0, 0, 0], ["Mn", "2a", 0.1604, 0, 0.7328], ["Mn", "2a", 0.495, 0, 0.234], ["Mn", "4b", 0.4147, 0.2484, 0.5029], ["Cr", "2a", 0.6662, 0, 0.5142], ["Cr", "4b", 0.2488, 0.2523, 0.0115], ["O", "2a", 0.1584, 0, 0.1181], ["O", "2a", 0.3022, 0, 0.8763], ["O", "2a", 0.3499, 0, 0.3728], ["O", "2a", 0.4919, 0, 0.6159], ["O", "2a", 0.6554, 0, 0.1055], ["O", "2a", 0.8322, 0, 0.397], ["O", "2a", 0.8326, 0, 0.8969], ["O", "2a", 0.9952, 0, 0.6141], ["O", "4b", 0.0674, 0.2839, 0.3747], ["O", "4b", 0.0898, 0.2172, 0.8726], ["O", "4b", 0.2428, 0.2478, 0.6098], ["O", "4b", 0.4118, 0.2447, 0.1104]], "relaxed_in": "r²SCAN+U (U = 1.7 eV on Mn and 1 eV on Cr)", "starting_structure": "a calculated one from the Materials Project"}, "ground_state": {"method": "r²SCAN+U", "program": "dft", "energy_above_hull_meV_per_atom": 77, "magnetic_order": "ferromagnetic"}, "notes_on_the_results": {"notes": ["They are fitted to E = −Σ J e·e over pairs of unit vectors, so a positive J favours parallel spins. There are 18 couplings, out to 3.5 Å, which take in those of longer bonds. Of the couplings, 4 are too small to tell from none, and taken as none. The fit misses the energies by 1.3 meV per spin, where those energies span 45 meV per spin. So large a misfit could hide weak couplings that matter, so the results are rough.", "All of one atom's couplings add up to: Mn1 +56.3, Mn2 +41.7, Mn3 +51.5, Mn4 +30.8, Cr1 +64.8, Cr2 +80.2 meV.", "In the model this order is stable against every small turn, so no spiral, canting or other order lies lower.", "The magnons are from linear spin-wave theory without anisotropy. Their stiffness is the geometric mean of three principal values that run from 15 to 78 meV Å².", "With the same couplings, quantum spins that all had one S would have mean-field and Curie–Weiss temperatures (S + 1)/S times as large as these classical ones. But the model's moments differ in size, and if the real spins do too, no such factor holds."]}, "run_times": {"this_property": ["r²SCAN+U single point, 26 runs (spin-polarised): from 18 s (24 atoms, 75 k-points) to 74 s (48 atoms, 40 k-points) on 16 vCPUs, summing to 14 min.", "UppASD, classical Heisenberg Monte Carlo temperature scan with the model's ground state and spin waves (8 spins and 24 couplings per cell, supercells of some thousands of spins): 54 s on 16 vCPUs (AMD EPYC).", "Together these used 3.9 vCPU-hours."]}}